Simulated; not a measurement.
{"step": "RuCl(CO)2* → RuCl(CO)* + CO*", "face": "RuAl(110)", "about": "Part of a network of reactions for the thermal atomic layer deposition of RuAl on itself. The slab was cut from the crystal at rev-vdW-DF2's lattice (a = 2.993 Å), and is 6.3 Å thick, with its lowest 50% of atoms held and Al and Ru outermost. In rev-vdW-DF2 its surface energy is 42% above that of the lowest face that was tried, (100), at chemical potentials midway between those of the film's equilibria with its two neighbouring solids. In rev-vdW-DF2's tests of this slab with Cl, CO and an adatom, a finer k-mesh than the energies' moved an energy of adsorption by up to 0.007 eV (0.4%), a wider cell (where the site was the same) by 0.01 eV (0.6%), and more held layers by 0.05 eV (2.7%), where the percentages are of those energies' mean size. The clean slab has no moment in rev-vdW-DF2, but r²SCAN+rVV10 has a magnetic state that is 1 meV an atom lower, which isn't used.", "method": "Plane-wave PAW DFT in our DFT code. rev-vdW-DF2 made the structures and vibrations, from starts that learned potentials proposed, and r²SCAN+rVV10, optB88-vdW and RPBE are single points on those structures. optB88-vdW is close kin to rev-vdW-DF2, so their agreement shows little, and RPBE has no dispersion, so it binds large fragments too weakly. A star marks what is adsorbed. Each fragment is alone in its cell on a clean face, where a film that grows is crowded and rough. Energies are electronic, with no zero-point energy unless they say so. The slab is Al32Ru32, with its lowest 32 atoms held, in a cell of 1.01 nm² by 22.5 Å, with a dipole correction. Its k-mesh is 2×2 shifted for structures and 3×3 for energies, which are extrapolated from a Gaussian smearing of 0.2 eV. Each energy had a search for lower electronic states. rev-vdW-DF2's also tested for a magnet, and the other methods have spin only where it found one. Wavenumbers are with the slab held still, so by the reduced mass the stretch of a bond to one of its atoms is too low, by up to about half where that atom is much the lighter. Reactants and products are each at their lowest found, and apart, from runs that aren't among those timed here. Atoms count as bonded within 1.22 times the sum of their covalent radii plus 0.1 Å, and hollows of different stacking aren't told apart.", "search": "The learned potential PET-MAD began 18 scans and 40 guesses with the bonds half made, and refined the lowest, which it also tried at 24 other places. Another learned potential climbed from 32 copies of the lowest tops. DFT tried 3 of the lowest paths, and a lower one may exist. Moves between sites and conformers are taken to be faster than the step. One calculator jumped between all these structures, which is the likely cause of any warning on its trajectory's energy.", "known_errors": ["Against 15 barriers of small molecules on Ru, Rh, Ir and NiAl, derived from measurements (three are those of functionals that match molecular beams, one of them RPBE), the mean absolute error was 0.41 eV (46% of the mean size) in rev-vdW-DF2, 0.50 (55%) in r²SCAN+rVV10, 0.35 (39%) in optB88-vdW and 0.16 (18%) in RPBE. On average rev-vdW-DF2 put the 7 from the gas 0.56 eV (77%) too low, the 5 splittings on the surface 0.29 eV (31%) too low and the 3 recombinations 0.28 eV (22%) too high. In rev-vdW-DF2, 29 differences between them of over 0.2 eV (0.87 on average) were 58% off, and 86% had the right sign. So rev-vdW-DF2 missed our pass mark (0.2 eV and 25%, with differences under 50% off and 85% right in sign). RPBE met it. Trends between faces are barely tested. No measured case had a halogen, a precursor or a large ligand, or was on Mo or a silicide.", "In all 26 whole reactions that were checked against tabulated enthalpies (of metal halides, carbonyls and RuO₄), all four methods put the way from the gaseous precursor to the film too far uphill, by a mean 1.6 to 1.9 eV a molecule (47% to 57% of the mean size). Their spread doesn't show this error, and how it's shared among the steps is unknown.", "A random 162 steps were searched again on PET-MAD alone, about three times as hard and from another seed. In rev-vdW-DF2 its top was over 0.1 eV lower (about 14% of a typical barrier) in 24, and that much higher in 11. Only 10 of the lower ones were converged saddles that lead to the products, and those were at most 0.5 eV lower.", "As a test of the program alone, VASP made r²SCAN+rVV10 single points on the same structures for 1099 steps of smaller fragments without spin. Its barriers differed from our DFT code's by a mean 0.004 eV (0.6% of their mean size), and by at most 0.03."], "outcome": "The top is a saddle that was converged on DFT's forces, with a negative curvature along its mode. DFT relaxations from its two sides gave the structures before and after it. Those could stop at 0.05 eV/Å, so either may be a shelf and no true minimum.", "top_above_the_reactants_eV": {"rev-vdW-DF2": 0.15, "r²SCAN+rVV10": 0.14, "optB88-vdW": 0.15, "RPBE": 0.25, "range": "0.11 eV, 64% of their mean size (0.01 eV without RPBE)"}, "reaction_energy_eV": {"rev-vdW-DF2": -0.11, "r²SCAN+rVV10": -0.02, "optB88-vdW": -0.18, "RPBE": -0.32, "range": "0.30 eV, 190% of their mean size (0.16 eV without RPBE)", "signs": "too near zero to tell"}, "rates": {"about": "By transition-state theory, at kT/h over the highest in free energy of the top and the two sides, with no tunnelling, diffusion or count of equivalent paths. Where two fragments meet, a constant is per site, and is to be multiplied by both coverages. The adsorbate's atoms vibrate harmonically on a rigid slab, with imaginary modes and those under 50 cm⁻¹ raised to that, which understates the entropy of what is loosely bound.", "°C": [200, 300, 400], "forward": {"rev-vdW-DF2_zero_point_change_to_the_top_eV": -0.01, "rev-vdW-DF2_prefactor_over_the_top_at_300_°C_per_s": "4.5e+12", "log10_rate_constant_per_s": {"rev-vdW-DF2": [11.1, 11.4, 11.6], "r²SCAN+rVV10": [11.3, 11.5, 11.7], "optB88-vdW": [11.2, 11.5, 11.6], "RPBE": [10.1, 10.6, 10.9], "range": [1.2, 0.9, 0.8], "range_without_RPBE": [0.2, 0.1, 0.1]}}, "backward": {"rev-vdW-DF2_zero_point_change_to_the_top_eV": -0.03, "rev-vdW-DF2_prefactor_over_the_top_at_300_°C_per_s": "7.7e+11", "log10_rate_constant_per_s": {"rev-vdW-DF2": [9.4, 9.9, 10.2], "r²SCAN+rVV10": [10.6, 10.8, 11.0], "optB88-vdW": [8.7, 9.3, 9.7], "RPBE": [6.1, 7.2, 7.9], "range": [4.5, 3.6, 3.1], "range_without_RPBE": [1.9, 1.5, 1.3]}}}, "in_rev-vdW-DF2": {"apart": {"RuCl(CO)2*": "Ru to 2 Al and 2 Ru; C to 1 Al and 2 Ru (×2); O to 1 Ru (×2); Cl to 1 Ru", "RuCl(CO)*": "Ru to 2 Al and 2 Ru; C to 1 Al and 2 Ru; O to 1 Ru; Cl to 1 Ru", "CO*": "C to 1 Ru"}, "along_the_path": {"before": {"eV_against_the_top_on_the_structures_mesh": -0.08, "parting_Ru1–C4_Å": 2.15, "bonded": "Ru to 2 Al and 2 Ru; C to 1 Al and 2 Ru (×2); O to 1 Ru; Cl to 2 Ru"}, "top": {"eV_against_the_top_on_the_structures_mesh": 0.0, "parting_Ru1–C4_Å": 2.32, "bonded": "Ru to 2 Al and 2 Ru; C to 1 Al and 2 Ru; O to 1 Ru; C to 1 Al and 1 Ru; Cl to 2 Ru"}, "after": {"eV_against_the_top_on_the_structures_mesh": -0.23, "parting_Ru1–C4_Å": 3.65, "bonded": "Ru to 2 Al and 2 Ru; C to 1 Al and 2 Ru; O to 1 Ru; C to 1 Ru; Cl to 2 Ru"}}, "at_the_top": {"bonds_to_the_slab_Å": {"Ru1–Al(s)": [2.4, 2.55], "Ru1–Ru(s)": [2.73, 2.77], "C2–Ru(s)": [2.03, 2.46], "C2–Al(s)": [2.34], "O3–Ru(s)": [2.28], "C4–Ru(s)": [1.93], "C4–Al(s)": [2.47], "Cl6–Ru(s)": [2.44, 2.57]}, "own_bonds_Å": {"Ru1–C2": 1.97, "C2–O3": 1.24, "Ru1–C4": 2.32, "Ru1–O5": 2.31, "C4–O5": 1.21, "Ru1–Cl6": 2.47}, "bader_charge_e": -1.91, "bader_charges_e": {"Ru1": -0.17, "C2": 0.35, "O3": -1.08, "C4": 0.56, "O5": -1.09, "Cl6": -0.47}, "work_function_eV": {"clean": 4.91, "with_it": 5.26}, "d_band_centre_of_the_bonded_atoms_when_clean_eV": -0.83, "largest_move_of_a_slab_atom_Å": 0.2, "wavenumbers_cm-1": "174i 81 102 119 132 160 183 195 238 245 250 352 368 391 424 504 1481 1632", "structure_Å": "Ru1 0.00 0.00 1.81; C2 -0.35 1.92 1.61; O3 -0.09 2.98 2.20; C4 -2.22 -0.64 1.71; O5 -1.98 -0.51 2.88; Cl6 0.99 -2.24 2.14; Al(s) -0.71 -1.12 -0.19; Al(s) 1.17 1.29 -0.05; Ru(s) -1.54 1.41 0.05; Ru(s) 1.92 -1.13 0.17; Ru(s) 0.18 3.76 0.07; Ru(s) -3.24 -1.05 0.12; Ru(s) 0.28 -3.53 0.04"}}, "run_times": ["a search for a fragment's poses with the learned potential PET-MAD (70 atoms): 797 s on 16 vCPUs (Intel Xeon).", "a search for a step's saddles with the learned potential PET-MAD (70 atoms): 1,585 s on 16 vCPUs (Intel Xeon).", "rev-vdW-DF2 search for a saddle and its ends in our DFT code, with the learned potential PET-MAD choosing the steps, 2 runs (70 atoms): 236 to 511 s each on 16 vCPUs (AMD EPYC, Intel Xeon).", "rev-vdW-DF2 relaxation of a slab in our DFT code (64 atoms): 22 s on 16 vCPUs (AMD EPYC).", "rev-vdW-DF2 single point on a slab in our DFT code, with a search for lower electronic states, 3 runs (64 to 70 atoms): 40 to 566 s each on 16 vCPUs (AMD EPYC, Intel Xeon).", "r²SCAN+rVV10 single point on a slab in our DFT code, with a search for lower electronic states, 2 runs (64 to 70 atoms): 60 to 83 s each on 16 vCPUs (AMD EPYC).", "optB88-vdW single point on a slab in our DFT code, with a search for lower electronic states, 2 runs (64 to 70 atoms): 29 to 61 s each on 16 vCPUs (AMD EPYC, Intel Xeon).", "RPBE single point on a slab in our DFT code, with a search for lower electronic states, 2 runs (64 to 70 atoms): 19 to 22 s each on 16 vCPUs (AMD EPYC, Intel Xeon).", "searches for saddles and their ends with a learned potential, and not DFT (70 atoms): 48 s on one shared H100.", "rev-vdW-DF2 force constants of an adsorbate by finite differences in our DFT code (70 atoms): 451 s on 16 vCPUs (AMD EPYC)."]}